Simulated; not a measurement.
{"formula": "Cu9SbAs2S12", "space_group": "I-42m", "property": "Mössbauer parameters", "of": {"nucleus": "121Sb"}, "method": {"name": "r²SCAN", "program": "dft", "known_error": "In our tests its isomer shifts missed 16 measured ones by 0.5 mm/s on average, and its quadrupole couplings missed 83 measured ones of various elements, three of them Sb's, by 10% in the median."}, "notes": ["The parameters are for atoms at rest. Velocities are for the γ ray of 37.13 keV. The coupling is eQVzz, for the ground level's tabulated quadrupole moment Q of −543 mb (Stone, IAEA, INDC(NDS)-0833, 2021).", "The isomer shift is against InSb, from the density at the nucleus by a straight line that is fitted to the measured shifts of 16 sites. In our tests that line put InSb itself at +0.47 mm/s, and not at zero. How well it ranks similar crystals hasn't been tested.", "Spin–orbit coupling is left out, which can move the gradients at and beside Sb. In our tests it moved some heavy elements' by next to nothing, and Bi's in Bi₂Se₃ by over half.", "The remaining notes are on the crystal's structure and ground state.", "r²SCAN puts Cu's and Ag's filled d levels too high, so such a compound's gap is typically 0.6 to 1.1 eV too narrow, and can close."], "structure": {"cell": {"a": 5.295, "c": 31.734}, "sites": [["Cu", "2a", 0, 0, 0], ["Cu", "4d", 0, 0.5, 0.25], ["Cu", "4e", 0, 0, 0.3316], ["Cu", "8h", 0, 0.5, 0.0864], ["Sb", "2b", 0, 0, 0.5], ["As", "4e", 0, 0, 0.1679], ["S", "8i", 0.2394, 0.2394, 0.0452], ["S", "8i", 0.2461, 0.2461, 0.2094], ["S", "8i", 0.2514, 0.2514, 0.3732]], "relaxed_in": "r²SCAN", "starting_structure": "a calculated one from the Materials Project"}, "values": {"sites": {"Sb": {"isomer_shift_mm_per_s": -0.71, "quadrupole_coupling_mm_per_s": 0.07, "Vzz_1e21_V_per_m2": -0.163, "asymmetry": 0, "Vzz_axis": "along c"}}}, "ground_state": {"method": "r²SCAN", "program": "dft", "energy_above_hull_meV_per_atom": 22, "magnetic_order": "none"}, "notes_on_the_results": {"notes": ["By Löwdin's projections, Sb's valence shell holds 1.52 s and 2.47 p electrons, of which the p orbital along the axis of Vzz holds 0.82 electrons, and the two across it 0.82 each on average. These counts move charge from anions to cations, so they compare only between sites with like neighbours, and to about 0.03 electron. In our tests an imbalance of under 0.2 electron followed the gradient poorly. In a few test crystals an s electron was worth about −19 mm/s of shift, and a p electron +1."]}, "run_times": {"this_property": ["r²SCAN single point with electric field gradients, 2 runs (24 atoms): 17 s (200 k-points) and 52 s (576 k-points) on 16 vCPUs (AMD EPYC).", "r²SCAN single point (24 atoms, 200 k-points): 31 s on 16 vCPUs (AMD EPYC).", "Together these used 27 vCPU-minutes."]}}